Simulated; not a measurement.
{"formula": "CuAg14Ge", "space_group": "Amm2", "property": "relaxed structure and formation energy", "method": {"name": "r²SCAN", "program": "dft", "known_error": "On alloys and other crystals with few anions or none in our tests, it missed measured formation enthalpies by 0.05 eV per atom and volumes by 1.5% on average. Its competing phases and elements may have used any of our builds. Put on one zero, their energies agreed within 0.13 meV per atom in nine of ten, but about one magnetic run in fifty ended in another state."}, "notes": ["A learned potential took the relaxation's first steps, and DFT finished it. No distortion of lower symmetry was looked for, except any that an order of spins or orbitals brings, so the crystal may be unstable against one.", "The hull is built from a list of measured and predicted phases of these elements, in the same method. Most of those were relaxed by a learned potential and then loosely by DFT, which in a few left the potential's cell as it was.", "In our tests the cohesive energies of 22 transition metals missed by 0.4 eV per atom on average, and a compound carries its elements' errors in proportion.", "The states at the Fermi level are averaged over about 0.1 eV.", "A label such as Ag1 counts that element's sites, in the structure's order.", "The formation energy is relative to fcc Cu, fcc Ag and diamond Ge.", "Our list of phases has no other structure of this formula, so none was compared."], "structure": {"cell": {"a": 9.406, "b": 5.771, "c": 9.996}, "sites": [["Cu", "2a", 0, 0, 0], ["Ag", "2b", 0.5, 0, 0.1647], ["Ag", "2b", 0.5, 0, 0.665], ["Ag", "4c", 0.2476, 0, 0.8341], ["Ag", "4c", 0.2514, 0, 0.3323], ["Ag", "4d", 0, 0.2493, 0.2532], ["Ag", "4e", 0.5, 0.2496, 0.9165], ["Ag", "8f", 0.2433, 0.2475, 0.0815], ["Ge", "2a", 0, 0, 0.5008]], "relaxed_in": "r²SCAN", "before_relaxation": {"source": "a calculated one from the Alexandria database", "space_group": "Amm2", "cell": {"a": 9.599, "b": 5.848, "c": 10.098}, "sites": [["Cu", "2a", 0, 0, 0], ["Ag", "2b", 0.5, 0, 0.164], ["Ag", "2b", 0.5, 0, 0.6639], ["Ag", "4c", 0.2482, 0, 0.8333], ["Ag", "4c", 0.252, 0, 0.3318], ["Ag", "4d", 0, 0.2493, 0.2525], ["Ag", "4e", 0.5, 0.2498, 0.9155], ["Ag", "8f", 0.2443, 0.2481, 0.0808], ["Ge", "2a", 0, 0, 0.5007]]}}, "values": {"formation_energy_eV_per_atom": 0.059, "energy_above_hull_meV_per_atom": 59, "cohesive_energy_eV_per_atom": 2.94, "band_gap_eV": 0.0, "states_at_fermi_level_per_eV_per_atom": 0.31, "unenhanced_sommerfeld_coefficient_mJ_per_K2_per_mol_of_atoms": 0.74, "density_g_per_cm3": 10.08, "volume_Å3_per_atom": 16.95, "magnetic_order": "none", "dimensions_of_bonding": 3, "is_polar": true, "nearest_neighbours_Å": {"Cu–Ag": 2.82, "Ag–Ge": 2.83, "Ag–Ag": 2.86}, "neighbours": {"Cu": "10 Ag (4 at 2.82, 4 at 2.86 and 2 at 2.91 Å) and 2 Ge at 2.89 Å [anticuboctahedron]", "Ag1, Ag2 and Ag6": "12 Ag at 2.87 to 2.94 Å [anticuboctahedron]", "Ag3": "11 Ag at 2.86 to 2.92 Å and 1 Cu at 2.86 Å [cuboctahedron]", "Ag4": "11 Ag (2 at 2.87, 3 at 2.88 and 6 at 2.89 Å) and 1 Ge at 2.90 Å [cuboctahedron]", "Ag5": "8 Ag (4 at 2.86, 3 at 2.88 and 1 at 2.89 Å), 2 Cu at 2.86 and 2.91 Å and 2 Ge at 2.86 and 2.91 Å [anticuboctahedron]", "Ag7": "1 Cu at 2.82 Å, 1 Ge at 2.83 Å and 10 Ag at 2.86 to 2.94 Å [cuboctahedron]", "Ge": "10 Ag at 2.83 to 2.91 Å and 2 Cu at 2.89 Å [anticuboctahedron]"}, "lowest_mixture_of_other_formulas": [{"formula": "Ag", "share_of_atoms": 0.875}, {"formula": "Cu", "share_of_atoms": 0.062}, {"formula": "Ge", "share_of_atoms": 0.062}], "energy_above_that_mixture_meV_per_atom": 59}, "notes_on_the_results": {"notes": ["No lower state came from starting with parallel spins."]}, "run_times": {"relaxation_and_ground_state": ["The learned potential PET-MAD, first guess at the structure, which DFT may not use (16 atoms): 19 s on 4 vCPUs (AMD EPYC).", "r²SCAN single point, 2 runs (16 atoms): 23 s (120 k-points, light settings) and 62 s (32 k-points, spin-polarised) on 4 vCPUs (Intel Xeon).", "r²SCAN single point, 3 runs (16 atoms): from 19 s (120 k-points, spin-polarised, light settings) to 92 s (864 k-points) on 16 vCPUs (Intel Xeon), summing to 2.2 min.", "r²SCAN relaxation, 2 runs (16 atoms): 27 s (144 k-points, 5 steps) and 2.1 min (864 k-points, 4 steps) on 16 vCPUs (Intel Xeon).", "r²SCAN single point with band energies (16 atoms, 180 k-points, bands at 148 k-points): 42 s on 16 vCPUs (Intel Xeon).", "Together these used 94 vCPU-minutes."]}}